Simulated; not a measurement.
{"title": "H₂O replacing H on (*Ge)(*GeH)₂GeH, on Ge(110), with one H on each top Ge atom", "sort": "exchange of an end group", "process": "chemical etching, by neutral molecules or atoms in a vacuum, with no ions, light or solvent", "equation": "(*Ge)(*GeH)₂GeH + H₂O(g) → (*Ge)(*GeH)₂Ge(OH) + H₂(g)", "notation": "A star marks an atom that is bound to the rest of the solid, a dot a dangling bond, and (g) one molecule or atom in the gas.", "surface": "Ge(110), with one H on each top Ge atom.", "molecules": ["H₂O, water"], "series": [{"series": "A molecule breaks one of a surface atom's bonds (the proton's relay: none; the surface: Ge(110), with one H on each top Ge atom; the site: 1; the bond: to H; the atom's end groups: H; the atom's bonds to the solid: 3)", "what_changes": "the etchant", "here": "H₂O"}, {"series": "A molecule breaks one of a surface atom's bonds (the etchant: H₂O; the surface: Ge(110), with one H on each top Ge atom; the site: 1; the bond: to H; the atom's end groups: H; the atom's bonds to the solid: 3)", "what_changes": "the proton's relay", "here": "none"}, {"series": "A molecule breaks one of a surface atom's bonds (the etchant: H₂O; the proton's relay: none; the atom's end groups: H; the atom's bonds to the solid: 3; the kind of bond: an end group's)", "what_changes": "the surface and its site", "here": "Ge(110), with one H on each top Ge atom; site 1; (*Ge)(*GeH)₂GeH; bond to H"}], "method": {"slab": "The slab was cut from the bulk crystal, with 5 atomic layers and an H-capped back. The lowest layer and its H are held. For this record DFT relaxed all but the 24 held atoms of the slab's 84 (Ge₆₀H₂₄), in a periodic cell of 12.00 by 11.31 Å at 90° (1.36 nm²) that is 25 Å high. The cell's sides and the held atoms' places were set beforehand, with our DFT code, another plane-wave PAW code.", "dft": "Plane-wave PAW DFT in VASP 6.6.1, with a cutoff of 500 eV, a 2×2 mesh of k-points shifted from Γ by 0.5 and 0.5 of a step, Gaussian smearing of 0.01 eV and a dipole correction. Each gas is one molecule in a box, at the same cutoff. The PAW datasets are VASP's Ge_GW, Ge_d, H_GW and O_GW_new, whose projectors are applied in real space on slabs. Of an element's two, the one with the d shell as valence is for its atoms in the bonds that the search named, those that leave, those bound to N, O or F before the step, and a gas's. Structures were converged on r²SCAN+rVV10's own forces, to 0.03 eV/Å unless a doubt says otherwise, by our optimiser, in which a learned potential only chooses the next point. Each energy is then a single point from a fresh start, with its total moment held at a whole number. Where a closed shell on a slab had orbitals that polarise easily, or a narrow gap, a start with opposed moments was tried too, and a triplet if that won, if the gap was narrow or, in r²SCAN+rVV10, if one atom had filled and empty levels close together. A molecule with a small gap was tried at other total moments. Other methods began from r²SCAN+rVV10's moments, and on a slab kept an open shell's total. The lowest state is given, and that search can miss a lower one. The values in HSE06-D3(BJ), rev-vdW-DF2 and RPBE are such single points on r²SCAN+rVV10's structures, and not those methods' own minima or saddles. RPBE has no dispersion term, so can put a state that dispersion binds, as it does a large adsorbed molecule, far too high. Short launches in RPBE start each run, seed its spins, and print the charges of r²SCAN+rVV10's orbitals, which they then hold still. Their energies and forces, of which VASP can warn, aren't used. HSE06's exact exchange is on VASP's coarser grid (PRECFOCK = Fast), which by an estimate puts about 1% of such cases off by 0.02 to 0.05 eV, or over 10% of a small value.", "search": "Paths were searched with the potential PET-MAD (PET-MAD-S 1.6, learned from r²SCAN without spin), with D3(BJ) added. From 1 choice of reacting atoms it relaxed 112 poses with the bonds half made, tried to climb from 16 of them to saddles, and drove the bonds from 10 other starts, and found 26 paths, repeats included. 5 of the lowest paths were then tried in DFT. The record gives one that runs downhill from the gas if there is one, and otherwise the lowest, preferring those without side reactions. Each saddle has a negative curvature in DFT, and was followed down on both sides. A lower path, or another reaction altogether, may exist. Any barrier between the gas and the path's start wasn't searched for in DFT. Beside those counts, a second search from 37 new starts, with another learned potential, offered DFT two further paths. The path that is given came from it. The lowest product was also sought by a second search, from new starts.", "clusters": "A value “on a cluster” is the slab's in HSE06-D3(BJ), plus the named method's less HSE06-D3(BJ)'s on H12Ge4O, which is cut from each structure around the reacting atoms, with H on its 7 cut bonds. A gas is its own cluster. Those runs are PySCF's, all-electron and scalar-relativistic (X2C), with density fitting and no counterpoise correction. The functionals are in x2c-TZVPPall with added diffuse functions, and the VV10 and rVV10 terms are evaluated on densities that were converged without them. CCSD(T) is on restricted Hartree–Fock orbitals in x2c-TZVPPall, with a frozen core, and without the empty natural orbitals that MP2 and HSE06 hardly fill. MP2 adds those orbitals and the step to x2c-QZVPPall with diffuse functions, without extrapolating. Whatever the cluster leaves out, such as most of a molecule's binding by dispersion, stays the hybrid's. As a test of the cut, the change from r²SCAN+rVV10 to HSE06-D3(BJ) in the barrier differs by 0.00 eV between cluster and slab, or 0% of that value. In six steps of deposition, ωB97M-V's values on a cluster lay a mean 0.07 eV (6%) from its values on the whole slab in our DFT code, mostly binding more, and 0.19 eV (25%) for one adsorption.", "zero_point_terms": "They are harmonic, from the vibrations of 10 atoms at and around the reacting bonds, with all the others held. DFT's are from central differences of 0.03 Å, which soften the turning of an X–H, so that a free H₂'s or HF's reads up to about 200i cm⁻¹. "}, "known_errors": ["Where 17 saddles from the same search were set against experiments, mostly for small molecules on silicon and metals, r²SCAN+rVV10's energy from the gas was off by 0.38 eV on average (70% of their mean size), and too low in 16. Against seven measured activation energies of eliminations from silanes, halodisilanes and germanes in the gas, r²SCAN+rVV10 with zero-point terms was off by 0.18 eV on average (8%), and missed our mark on the changes between like reactions (0.28 eV off, or about 100% of their mean size). On those molecules ωB97M-V (7%) and CCSD(T) (5%) met our marks. The highest step of one atom's removal didn't predict the measured activation energies of eight whole etches of Si and SiO₂, and missed our mark. Three of those, all by halogens or their atoms, had a stage for which no path to a stable product was found, and the other five were off by 0.8 eV on average (about 80%). These checks, and any counts of repeated searches, are from calculations in our DFT code, another code. The quickest 26 of 28 steps that were searched afresh in both codes had the same sort of outcome, though in one a search found only a part of the path. Their r²SCAN+rVV10 barriers and other energies differed by a mean 0.018 eV (under 2%), and by at most 0.05 eV but for two reaction energies (0.13 and 0.28 eV), whose searches probably found different products. The other 2 weren't compared.", "In a random 44 steps with a whole barrier, a harder search from another seed moved that by a mean 0.04 eV (3%), and lowered no highest saddle by over 0.05 eV, but in two it found only a barrier 0.3 or 0.5 eV (5 or 48%) higher. Of eight with a partial or stray path, it lowered one by 1.05 eV (75% of those barriers' mean). Of 11 with no barrier, it gave a saddle in one. ", "Energies are electronic ones, extrapolated to no smearing, with no zero-point, thermal or entropy terms and no spin–orbit coupling. They hold for this slab and coverage, and the slab's size wasn't varied for this case."], "reacting_bonds": {"mechanism_searched": "The reacting Ge atom gains OH, and the H atom from which it parts gains H.", "site_and_mechanism": "directly", "bonds_to_form": ["Ge49–O85", "H73–H86"], "bonds_to_break": ["O85–H86", "Ge49–H73"]}, "outcome": "One saddle was found on the path.", "values": [{"quantity": "barrier", "definition": "The energy of the saddle less that of the path's start.", "eV": {"r²SCAN+rVV10": 1.75, "CCSD(T) on a cluster": 2.13, "HSE06-D3(BJ)": 1.87, "rev-vdW-DF2": 1.64, "RPBE": 1.89, "ωB97M-V on a cluster": 1.99}, "agreement": "The slab's 3 methods with dispersion span 0.23 eV, or 13% of r²SCAN+rVV10's value.", "zero_point_term_to_add_eV": {"r²SCAN+rVV10": -0.1}}, {"quantity": "saddle's energy from the gas", "definition": "The energy of the saddle less that of the reactants apart. It's negative where the saddle lies below the gas's level.", "eV": {"r²SCAN+rVV10": 1.61, "CCSD(T) on a cluster": 2.01, "HSE06-D3(BJ)": 1.74, "rev-vdW-DF2": 1.51, "RPBE": 1.95, "ωB97M-V on a cluster": 1.87}, "agreement": "The slab's 3 methods with dispersion agree on the sign, and span 0.23 eV, or 14% of r²SCAN+rVV10's value. RPBE, without dispersion, has the same sign as r²SCAN+rVV10.", "zero_point_term_to_add_eV": {"r²SCAN+rVV10": -0.07}}, {"quantity": "reverse barrier", "definition": "The energy of the saddle less that of the path's end.", "eV": {"r²SCAN+rVV10": 1.71, "CCSD(T) on a cluster": 2.02, "HSE06-D3(BJ)": 1.72, "rev-vdW-DF2": 1.66, "RPBE": 1.82, "ωB97M-V on a cluster": 1.89}, "agreement": "The slab's 3 methods with dispersion span 0.06 eV, or 4% of r²SCAN+rVV10's value.", "zero_point_term_to_add_eV": {"r²SCAN+rVV10": 0.03}}, {"quantity": "largest rise", "definition": "Each method's own largest rise from one state to a later one, between the reactants and the products, among the states that it calculated. In r²SCAN+rVV10 it's from the path's start to the saddle.", "eV": {"r²SCAN+rVV10": 1.75, "CCSD(T) on a cluster": 2.13, "HSE06-D3(BJ)": 1.87, "rev-vdW-DF2": 1.64, "RPBE": 1.95, "ωB97M-V on a cluster": 1.99}, "agreement": "The slab's 3 methods with dispersion span 0.23 eV, or 13% of r²SCAN+rVV10's value.", "zero_point_term_to_add_eV": {"r²SCAN+rVV10": -0.1}}, {"quantity": "adsorption energy", "definition": "The energy of the path's start less that of the reactants apart. It's negative where the gas binds, before it reacts. Only places near the reacting sites were searched.", "eV": {"r²SCAN+rVV10": -0.15, "CCSD(T) on a cluster": -0.12, "HSE06-D3(BJ)": -0.13, "rev-vdW-DF2": -0.13, "RPBE": 0.05, "ωB97M-V on a cluster": -0.12}, "agreement": "The slab's 3 methods with dispersion agree on the sign, and span 0.02 eV, or 13% of r²SCAN+rVV10's value. RPBE, without dispersion, has the opposite sign to r²SCAN+rVV10.", "zero_point_term_to_add_eV": {"r²SCAN+rVV10": 0.03}}, {"quantity": "reaction energy", "definition": "The energy of the products apart less that of the reactants apart. It's negative where the step releases energy. The surface after was relaxed from this path's end, and may not be in its lowest form.", "eV": {"r²SCAN+rVV10": -0.05, "CCSD(T) on a cluster": 0.04, "HSE06-D3(BJ)": 0.08, "rev-vdW-DF2": -0.09, "RPBE": 0.11, "ωB97M-V on a cluster": 0.03}, "agreement": "The slab's 3 methods with dispersion disagree on the sign, and span 0.17 eV. RPBE, without dispersion, has the opposite sign to r²SCAN+rVV10. CCSD(T) on a cluster has the opposite sign to r²SCAN+rVV10. ωB97M-V on a cluster has the opposite sign to r²SCAN+rVV10.", "zero_point_term_to_add_eV": {"r²SCAN+rVV10": -0.15}}, {"quantity": "reaction energy before anything leaves", "definition": "The energy of the path's end less that of the reactants apart.", "eV": {"r²SCAN+rVV10": -0.1, "CCSD(T) on a cluster": -0.01, "HSE06-D3(BJ)": 0.02, "rev-vdW-DF2": -0.15, "RPBE": 0.12, "ωB97M-V on a cluster": -0.02}, "agreement": "The slab's 3 methods with dispersion lie on both sides of zero, and span 0.17 eV. RPBE, without dispersion, has the opposite sign to r²SCAN+rVV10.", "zero_point_term_to_add_eV": {"r²SCAN+rVV10": -0.1}}, {"quantity": "desorption energy of what leaves", "definition": "The energy of the products apart less that of the path's end. It includes the surface's relaxation afterwards, and no barrier to it was searched for.", "eV": {"r²SCAN+rVV10": 0.05, "CCSD(T) on a cluster": 0.05, "HSE06-D3(BJ)": 0.07, "rev-vdW-DF2": 0.06, "RPBE": -0.01, "ωB97M-V on a cluster": 0.06}, "agreement": "The slab's 3 methods with dispersion agree on the sign, and span 0.02 eV.", "zero_point_term_to_add_eV": {"r²SCAN+rVV10": -0.05}}], "rate_constants": {"about": "log₁₀ of rates in s⁻¹ over one saddle at one site, by harmonic transition-state theory. Each takes its method's energies, and r²SCAN+rVV10's quantum vibrations of the atoms that the zero-point terms cover, with those under 50 cm⁻¹ raised to that. The spread is that of the methods with dispersion. It isn't the whole error, since tunnelling, other paths, anharmonic motion and the other atoms' entropy are left out. None is given where a barrier is too low for the theory, or from a molecule that the method binds by under 3kT. They haven't been checked against measurements, and aren't rates of growth or etching.", "tables": [{"of": "From the gas over the saddle. It's for a free site and an ideal gas at 1 Torr, and holds while adsorbed molecules mostly desorb again. None is given where they would mostly fill the site.", "rates": [{"celsius": 25, "log10_per_second": {"r²SCAN+rVV10": -23.3, "CCSD(T) on a cluster": -30.2, "HSE06-D3(BJ)": -25.6, "rev-vdW-DF2": -21.6, "RPBE": -29.1, "ωB97M-V on a cluster": -27.8}, "spread_in_decades": 8.6}, {"celsius": 250, "log10_per_second": {"r²SCAN+rVV10": -12.2, "CCSD(T) on a cluster": -16.1, "HSE06-D3(BJ)": -13.5, "rev-vdW-DF2": -11.3, "RPBE": -15.5, "ωB97M-V on a cluster": -14.8}, "spread_in_decades": 4.8}, {"celsius": 600, "log10_per_second": {"r²SCAN+rVV10": -6.2, "CCSD(T) on a cluster": -8.5, "HSE06-D3(BJ)": -6.9, "rev-vdW-DF2": -5.6, "RPBE": -8.1, "ωB97M-V on a cluster": -7.7}, "spread_in_decades": 2.9}]}, {"of": "From the path's start over the saddle. The molecule can desorb instead, so this doesn't rank gases by how readily they react.", "rates": [{"celsius": 25, "log10_per_second": {"r²SCAN+rVV10": -17.2, "CCSD(T) on a cluster": -23.5, "HSE06-D3(BJ)": -19.2, "rev-vdW-DF2": -15.1, "RPBE": null, "ωB97M-V on a cluster": -21.2}, "spread_in_decades": 8.4}]}]}, "notes": ["A separate search over sites and conformers found no product of this equation alone that lies more than 0.05 eV below this path's."], "states": {"about": "All of these are r²SCAN+rVV10's, unless a key names another method. An atom's number is its place in the cell, and a bonded neighbour is any atom within about 1.3 times the sum of the covalent radii, which at a saddle can be a mere contact. Energies count from the surface before the step, with any arriving gas far away. An imaginary wavenumber is from DFT's curvature along a direction that the optimiser's model gave, so its size is roughly a lower limit. Stiff vibrations are the harmonic ones above 1300 cm⁻¹, of the atoms around the reacting bonds alone. A slab's gap and edges are those of the whole thin slab at its k-points, surface states and underside included, so they aren't the material's own. Those points omit Γ, so they can overstate even the slab's gap, and serve only to compare states. Where a molecule has no bound empty level, its LUMO is a state of its box. The dipole is the whole cell's, and is positive where its positive end is on top. Bader's charges are left out where their basins were doubtful, and on a slab with covalent bonds between like atoms, where their signs can mislead. Hirshfeld's are on another scale, and are usually several times smaller. ", "in_order": [{"state": "the surface before the step", "is": "a minimum", "lengths_Å": {"Ge49–H73": 1.54}, "stiff_vibrations_per_cm": [2040, 2063, 2066], "bonded_neighbours_Å": {"Ge49": "H73 1.54, Ge55 2.43, Ge57 2.43, Ge45 2.44", "H73": "Ge49 1.54"}, "hirshfeld_charges_e": {"Ge49": 0.06, "H73": -0.06}, "gap_eV": {"r²SCAN+rVV10": 2.13, "HSE06-D3(BJ)": 2.47}, "band_edges_from_the_vacuum_eV": {"r²SCAN+rVV10": {"highest_filled": -4.97, "lowest_empty": -2.84}, "HSE06-D3(BJ)": {"highest_filled": -5.13, "lowest_empty": -2.66}}, "dipole_e_Å": 0.0}, {"state": "the arriving gas", "is": "a molecule of H₂O", "lengths_Å": {"O85–H86": 0.96}, "stiff_vibrations_per_cm": [1629, 3778, 3882], "bonded_neighbours_Å": {"O85": "H86 0.96, H87 0.96", "H86": "O85 0.96"}, "hirshfeld_charges_e": {"O85": -0.31, "H86": 0.15}, "homo_lumo_gap_eV": {"r²SCAN+rVV10": 7.19, "HSE06-D3(BJ)": 7.95}}, {"state": "the path's start", "is": "a minimum", "energy_eV": -0.15, "lengths_Å": {"Ge49–O85": 5.11, "H73–H86": 2.73, "O85–H86": 0.96, "Ge49–H73": 1.55}, "stiff_vibrations_per_cm": [1625, 2009, 2064, 2067, 3761, 3864], "bonded_neighbours_Å": {"Ge49": "H73 1.55, Ge55 2.43, Ge57 2.43, Ge45 2.44", "H73": "Ge49 1.55", "O85": "H87 0.96, H86 0.96", "H86": "O85 0.96"}, "hirshfeld_charges_e": {"Ge49": 0.05, "H73": -0.07, "O85": -0.28, "H86": 0.14}, "gap_eV": {"r²SCAN+rVV10": 2.13, "HSE06-D3(BJ)": 2.47}, "dipole_e_Å": -0.05}, {"state": "the saddle", "is": "a saddle", "energy_eV": 1.61, "lengths_Å": {"Ge49–O85": 2.05, "H73–H86": 1.08, "O85–H86": 1.17, "Ge49–H73": 1.93}, "angles_deg": {"H86–O85–Ge49": 72, "H73–Ge49–O85": 65, "O85–H86–H73": 143, "Ge49–H73–H86": 79}, "imaginary_wavenumber_per_cm": 1301, "stiff_vibrations_per_cm": [1348, 1550, 1736, 2071, 2074, 3567], "bonded_neighbours_Å": {"Ge49": "H73 1.93, O85 2.05, Ge57 2.44, Ge55 2.44, Ge45 2.52", "H73": "Ge49 1.93", "O85": "H87 0.98, H86 1.17, Ge49 2.05", "H86": "O85 1.17"}, "hirshfeld_charges_e": {"Ge49": 0.16, "H73": -0.12, "O85": -0.22, "H86": 0.05}, "gap_eV": {"r²SCAN+rVV10": 2.03, "HSE06-D3(BJ)": 2.39}, "dipole_e_Å": -0.06}, {"state": "the path's end", "is": "a minimum", "energy_eV": -0.1, "lengths_Å": {"Ge49–O85": 1.81, "H73–H86": 0.75, "O85–H86": 2.64, "Ge49–H73": 3.82}, "stiff_vibrations_per_cm": [2073, 2079, 3731, 4342], "bonded_neighbours_Å": {"Ge49": "O85 1.81, Ge55 2.43, Ge57 2.44, Ge45 2.45", "H73": "H86 0.75", "O85": "H87 0.97, Ge49 1.81", "H86": "H73 0.75"}, "hirshfeld_charges_e": {"Ge49": 0.17, "H73": -0.01, "O85": -0.3, "H86": -0.01}, "gap_eV": {"r²SCAN+rVV10": 2.12, "HSE06-D3(BJ)": 2.47}, "dipole_e_Å": -0.13}, {"state": "the surface after the step", "is": "a minimum", "lengths_Å": {"Ge49–O85": 1.81}, "stiff_vibrations_per_cm": [2063, 2074, 3729], "bonded_neighbours_Å": {"Ge49": "O85 1.81, Ge55 2.43, Ge57 2.44, Ge45 2.44", "O85": "H87 0.97, Ge49 1.81"}, "hirshfeld_charges_e": {"Ge49": 0.17, "O85": -0.31}, "gap_eV": {"r²SCAN+rVV10": 2.12, "HSE06-D3(BJ)": 2.47}, "band_edges_from_the_vacuum_eV": {"r²SCAN+rVV10": {"highest_filled": -5.13, "lowest_empty": -3.01}, "HSE06-D3(BJ)": {"highest_filled": -5.3, "lowest_empty": -2.84}}, "dipole_e_Å": -0.13}, {"state": "the leaving gas", "is": "a molecule of H₂", "lengths_Å": {"H73–H86": 0.74}, "stiff_vibrations_per_cm": [4384], "bonded_neighbours_Å": {"H73": "H86 0.74", "H86": "H73 0.74"}, "hirshfeld_charges_e": {"H73": 0.0, "H86": 0.0}, "homo_lumo_gap_eV": {"r²SCAN+rVV10": 10.86, "HSE06-D3(BJ)": 11.46}}]}, "structures": {"about": "Positions in Å of the reacting groups and the atoms that hold them, with the vacuum along +z. The minima and saddles are r²SCAN+rVV10's. The slab is periodic in its plane, so two bonded atoms may be printed a cell apart.", "the path's start": "Ge45 6.01 -0.01 13.23; Ge49 6.01 1.42 15.20; Ge55 4.01 2.81 15.22; Ge57 8.01 2.81 15.22; H73 6.01 0.51 16.46; O85 5.94 -2.64 18.32; H86 5.74 -1.77 17.94; H87 6.88 -2.60 18.51", "the saddle": "Ge45 5.99 0.06 13.31; Ge49 6.01 1.56 15.34; Ge55 3.94 2.85 15.23; Ge57 8.06 2.87 15.23; H73 6.01 1.86 17.24; O85 5.97 -0.14 16.49; H86 6.04 0.78 17.21; H87 6.79 -0.67 16.46", "the path's end": "Ge45 6.00 0.00 13.22; Ge49 5.99 1.44 15.21; Ge55 3.99 2.82 15.24; Ge57 8.01 2.82 15.24; H73 5.88 3.05 18.67; O85 5.87 0.37 16.66; H86 5.89 2.34 18.43; H87 6.57 -0.29 16.67"}, "run_times": ["search for the step's paths with the learned potential PET-MAD and D3(BJ) (87 atoms): 739 s on 16 vCPUs (AMD EPYC).", "starts for a second search with the learned potential PET-MAD and D3(BJ) (87 atoms): 262 s on 8 vCPUs (AMD EPYC).", "searches for saddles and their ends with a learned potential, and not DFT (87 atoms): 23 s on one shared H100.", "single points on a second search's paths with the learned potential PET-MAD and D3(BJ) (87 atoms): 41 s on 4 vCPUs (AMD EPYC).", "search for the lowest product with the learned potential PET-MAD and D3(BJ) (87 atoms): 188 s on 16 vCPUs (AMD EPYC).", "first guesses at the step's saddles with the learned potential PET-MAD and D3(BJ) (87 atoms): 349 s on 16 vCPUs (AMD EPYC).", "relaxations with a learned potential, and not DFT (85 atoms): 6 s on one shared H100.", "checks of the proposed structures with the learned potential PET-MAD and D3(BJ) (87 atoms): 26 s on 8 vCPUs (AMD EPYC).", "single points of a molecule or a capped cluster in HSE06-D3(BJ), ωB97M-V, r²SCAN+rVV10, in a triple-zeta basis, in PySCF, 7 runs (2 to 17 atoms): 5 to 144 s each on 8 vCPUs (AMD EPYC, Intel Xeon).", "CCSD(T) of a molecule or a capped cluster in a triple-zeta basis, with MP2 in a quadruple-zeta one, in PySCF, 5 runs (14 to 17 atoms): 356 to 1,113 s each on 16 vCPUs (AMD EPYC, Intel Xeon).", "CCSD(T) of a molecule or a capped cluster in a triple-zeta basis, with MP2 in a quadruple-zeta one, in PySCF, 2 runs (2 to 3 atoms): 5 to 6 s each on 8 vCPUs (AMD EPYC, Intel Xeon)."]}